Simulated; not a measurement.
{"formula": "Ir2ZnSn", "space_group": "I4/mmm", "property": "Mössbauer parameters", "of": {"nucleus": "119Sn"}, "method": {"name": "r²SCAN", "program": "dft", "known_error": "In our tests its isomer shifts missed 27 measured ones by 0.12 mm/s on average, and its splittings were typically a quarter off, and too large for tin(II)."}, "notes": ["The parameters are for atoms at rest. Velocities are for the γ ray of 23.87 keV. The splitting has the sign of eQVzz, for the excited level's tabulated quadrupole moment Q of −132 mb (Stone, IAEA, INDC(NDS)-0833, 2021).", "The isomer shift is against CaSnO₃ or SnO₂, from the density at the nucleus by a straight line that is fitted to the measured shifts of 27 sites. How well it ranks similar crystals hasn't been tested.", "Spin–orbit coupling is left out, which can move the gradients at and beside Ir and Sn. In our tests it moved some heavy elements' by next to nothing, and Bi's in Bi₂Se₃ by over half."], "values": {"sites": {"Sn": {"isomer_shift_mm_per_s": 0.99, "quadrupole_splitting_mm_per_s": 0.35, "Vzz_1e21_V_per_m2": -4.26, "asymmetry": 0, "Vzz_axis": "along c"}}}, "structure": {"cell": {"a": 4.206, "c": 6.901}, "sites": [["Ir", "4d", 0, 0.5, 0.25], ["Zn", "2a", 0, 0, 0], ["Sn", "2b", 0, 0, 0.5]], "relaxed_in": "r²SCAN", "starting_structure": "a calculated one from the Alexandria database"}, "ground_state": {"method": "r²SCAN", "program": "dft", "energy_above_hull_meV_per_atom": 61, "magnetic_order": "none"}, "notes_on_the_results": {"notes": ["By Löwdin's projections, Sn's valence shell holds 1.34 s and 2.99 p electrons, of which the p orbital along the axis of Vzz holds 1.01 electrons, and the two across it 0.99 each on average. These counts move charge from anions to cations, so they compare only between sites with like neighbours, and to about 0.03 electron. In our tests an imbalance of under 0.2 electron followed the gradient poorly. In a few test crystals an s electron was worth about +3.6 mm/s of shift, and a p electron −0.4."]}, "run_times": {"this_property": ["r²SCAN single point with electric field gradients (4 atoms, 16,384 k-points): 15 s on 16 vCPUs (AMD EPYC).", "r²SCAN single point with electric field gradients (4 atoms, 6,400 k-points): 27 s on 4 vCPUs (AMD EPYC).", "r²SCAN single point (4 atoms, 3,456 k-points): 26 s on 4 vCPUs (AMD EPYC).", "Together these used 7.5 vCPU-minutes."]}}